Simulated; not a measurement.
{"formula": "Sc2Co", "space_group": "I4/mcm", "property": "magnetic moments under pressure", "method": {"name": "r²SCAN, from cells of slightly less and more volume with the shape and atoms relaxed, at 0 K", "program": "dft", "known_error": "In our tests of r²SCAN on three strongly magnetic metals, the net moment's fall with pressure was within 12% of the measured one in two of them, but three times too small in YFe₂, and in 29 crystals whose d ln m/d ln V was 1 or more, another meta-GGA found no magnetic order in half, and typically differed by a factor of two in the rest."}, "notes": ["The remaining notes are on the crystal's structure and ground state.", "r²SCAN puts the magnetic metals Cr, Fe and Co too low in energy beside many of their compounds, so one that has been made can seem unstable, most of all where that element is among its competing phases.", "r²SCAN can give a metal moments that are too large, or that the real one lacks, and can choose the wrong order."], "caution": "The crystal's structure or ground state is in some doubt; see the notes after the results.", "structure": {"cell": {"a": 6.325, "c": 5.623}, "sites": [["Sc", "8h", 0.1797, 0.6797, 0], ["Co", "4a", 0, 0, 0.25]], "relaxed_in": "r²SCAN", "starting_structure": "a measured one from the Crystallography Open Database"}, "values": {"log_moment_slope_with_log_volume": 5.23, "hydrostatic_bulk_modulus_GPa": 74.9}, "ground_state": {"method": "r²SCAN", "program": "dft", "energy_above_hull_meV_per_atom": 63, "magnetic_order": "antiferromagnetic"}, "notes_on_the_results": {"notes": ["With 2% less and more volume (steps of 0.02 in ln V), and the shape and atoms relaxed, in the same magnetic order, the pressure changes by +1.55 and −1.44 GPa, which is a bulk modulus of 74.9 GPa. Each 1% of volume changes a by 0.34% and c by 0.31%.", "The integral of the spin density's size, which is 0.56 μB per atom, changes by −10.97% when squeezed and by +9.96% when stretched, so d ln m/d ln V is 5.23.", "The remaining notes are on the crystal's structure and ground state.", "Learned potentials relaxed some other structures of this formula and put them higher, and DFT didn't calculate them, so one may still be lower."]}, "run_times": {"this_property": ["r²SCAN relaxation in a fixed cell, 5 runs (12 atoms, 384 k-points, spin-polarised): from 20 s (1 step) to 46 s (3 steps) on 16 vCPUs (AMD EPYC), summing to 2.8 min."]}}